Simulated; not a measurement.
{"formula": "CaPuO2Br", "space_group": "P2_1/m", "property": "effective masses", "method": {"name": "r²SCAN without spin–orbit coupling or phonons, as the bare bands' conductivity masses, averaged over each edge's carriers at 300 K", "program": "The DFT code and BoltzTraP2 26.3.1"}, "notes": ["A carrier's mass is the harmonic mean over directions.", "The distance to the next band is the least at one k-point, among the states within 0.1 eV of the edge.", "The moments are held in their order, which a real crystal may have lost at 300 K. Another order, even of nearly the same energy, can halve or double a heavy mass.", "Values are capped at 50 mₑ. A heavier mass is only rough, and the interpolation's noise can make it far too light.", "In reality an actinide's 5f bands are much changed by spin–orbit coupling and by correlation, which are left out, so the figures for any edge that is made of them are only a rough guide.", "The remaining notes are on the crystal's structure and ground state.", "A partly filled 5f shell has several states in r²SCAN, and a calculation can end in one that is up to 0.1 eV per atom above the lowest, with another gap and another ranking of the magnetic orders.", "r²SCAN puts the filled 5f levels of plutonium too high and the empty ones too low, so the real gap may be much wider than r²SCAN's, as it was by 1.5 to 2 eV in our tests of three dioxides.", "With spin–orbit coupling a gap in r²SCAN is usually too narrow, so it needn't be nearer the real one than the gap without.", "r²SCAN can choose the wrong magnetic order, or give one to a crystal that really has none."], "caution": "Some of these results are doubtful; see the notes after them.", "values": {"electron_mass_mₑ": 5.9, "electron_masses_by_direction_mₑ": {"along b": 1.9, "along [10−1]": "over 50", "at 9° from [101]": "over 50"}, "electron_density_of_states_mass_mₑ": 8.4, "effective_density_of_conduction_states_at_300_K_per_cm3": 6.1e+20, "distance_to_the_next_conduction_band_of_its_spin_eV": 0.32, "hole_mass_mₑ": 35, "hole_masses_by_direction_mₑ": {"along b": 12, "at 13° from c": "over 50", "at 13° from the normal to the bc plane": "over 50"}, "hole_density_of_states_mass_mₑ": 26, "effective_density_of_valence_states_at_300_K_per_cm3": 3.3e+21, "distance_to_the_next_valence_band_of_its_spin_eV": 0.0}, "structure": {"cell": {"a": 6.68, "b": 4.205, "c": 7.842, "beta": 104.42}, "sites": [["Ca", "2e", 0.1428, 0.25, 0.4065], ["Pu", "2e", 0.1705, 0.25, 0.908], ["O", "2e", 0.9674, 0.25, 0.1068], ["O", "2e", 0.9914, 0.25, 0.6366], ["Br", "2e", 0.5293, 0.25, 0.2612]], "relaxed_in": "r²SCAN", "starting_structure": "a calculated one from the Open Quantum Materials Database"}, "ground_state": {"method": "r²SCAN", "program": "dft", "energy_above_hull_meV_per_atom": 27, "magnetic_order": "antiferromagnetic", "kind_of_order_is_decided_in_this_method": false}, "notes_on_the_results": {"notes": ["Electrons: 1.95 mₑ along b, 13000 along [10−1] and over 100000 at 9° from [101], with a harmonic mean of 5.86. Their density-of-states mass, with all bands and valleys, is 8.38 mₑ. At the edge's own wavevector, the next band of its spin lies 0.44 eV higher. Among the states within 0.1 eV of the edge, that vertical distance falls to about 0.32 eV.", "Holes: 12.1 mₑ along b, 550 at 13° from c and 820 at 13° from the normal to the bc plane, with a harmonic mean of 34.9. Their density-of-states mass, with all bands and valleys, is 25.9 mₑ. At the edge's own wavevector, the next band of its spin lies 0.04 eV lower. Among the states within 0.1 eV of the edge, that vertical distance falls to zero.", "The gap of these bands, 0.67 eV, is well under HSE06's, 2.57, so their edges may be other states than the real ones, or have other shapes.", "The magnetic cell is twice as large as the crystal's primitive cell. That folds the bands, so the next band can be the same one, brought from another wavevector.", "A check of the slopes at some points suggests that the interpolation makes the holes about 7% too light.", "The remaining notes are on the crystal's structure and ground state.", "The ground state's moments on plutonium are the spins alone, without the orbital moments that spin–orbit coupling brings. The real moments on plutonium, and their order, may be quite different, or they may vanish.", "The magnetic order is undecided, since the lowest states are too close to rank with confidence."], "on_the_method": {"known_error": "We have no test on magnets or on bands as narrow as its electrons' and holes', whose masses depend strongly on the functional, and whose real carriers often hop as small polarons."}}, "run_times": {"this_property": ["r²SCAN single point with band energies, 6 runs (20 atoms, 100 k-points, spin-polarised): from 54 s (bands at 168 k-points) to 3.8 min (bands at 320 k-points) on 16 vCPUs, summing to 12 min.", "BoltzTraP2, band interpolation and Boltzmann transport (20 atoms, 16 bands, 338 irreducible k-points): 6 s on 4 vCPUs (AMD EPYC).", "Together these used 3.2 vCPU-hours."]}}